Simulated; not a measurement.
{"series": "Knocking atoms off bare Mo(100), then modified (added S: 1 in the cell, or 1.3 per nm²), along the normal", "what_changes": "the kicked atoms", "about": "These values are gathered from the members' own records, and the series may have further members that aren't given here. A pair of members is compared in the methods that have both. The methods disagree on it if two put it in opposite orders, each by more than any stated margin, and it's otherwise too close to tell if one is within that margin. Signs are counted likewise. A percentage is null where the mean size is within the margin. Agreement between methods doesn't show that they're right.", "quantities": [{"quantity": "the least kick that takes it off, in eV", "methods_and_checks": ["Molecular dynamics in r²SCAN in VASP, on few k-points, with each threshold found to within 3%. Where surfaces are compared, each has one site, chosen for its few bonds to the host, and beside a foreign atom if any is. It needn't be the easiest site. A group's atoms all get the same velocity, and the threshold for a recoil of just one of them could be quite different. A sample was searched again in other functionals. Three thresholds in r²SCAN were checked against electron-beam damage. A threshold's largest part is the energy to free an atom, which was checked by 24 elements' cohesive energies, without zero-point or spin–orbit terms. In r²SCAN those are a mean of 0.36 eV (6%) off, and the differences between elements 0.51 eV (25%), of which 94% have the right sign. The three thresholds meet the marks that were set beforehand, but those differences miss theirs, of 20%, so a comparison between elemental solids is rough."], "members": [{"member": "Mo from atom 53, with 10 bonds to Mo and S", "note": "It probably has to squeeze past another atom. Its own record lists doubts.", "r²SCAN": 7.29}, {"member": "MoS from atom 53, with 13 bonds to Mo", "note": "Mo leaves. Its own record lists doubts.", "r²SCAN": 10.1}, {"member": "S from atom 56, with 5 bonds to Mo", "note": "Its own record lists doubts.", "r²SCAN": 7.18}]}, {"quantity": "the frozen removal energy, in eV", "methods_and_checks": ["In VASP, on few k-points. The energy to take the kicked atoms far away with every atom frozen, theirs and the slab's, as single points on the r²SCAN structure. The slab and the free atoms are each neutral, and each the lowest that a few starting spins led to. The other methods start from r²SCAN's electronic states, and only rVV10 has long-range dispersion. Nothing relaxes, so it's more than a desorption energy. It can't be measured."], "members": [{"member": "Mo from atom 53, with 10 bonds to Mo and S", "note": "Its own record lists doubts.", "r²SCAN": 6.6, "r²SCAN+rVV10": 6.99, "PBEsol": 8.27, "RPBE": 6.42}, {"member": "MoS from atom 53, with 13 bonds to Mo", "note": "Its own record lists doubts.", "r²SCAN": 10.1, "r²SCAN+rVV10": 10.64, "PBEsol": 12.15, "RPBE": 9.2}, {"member": "S from atom 56, with 5 bonds to Mo", "note": "Its own record lists doubts.", "r²SCAN": 6.94, "r²SCAN+rVV10": 7.12, "PBEsol": 7.39, "RPBE": 6.3}], "agreement": {"margin": 0.1, "all methods": {"on_each_member's_sign": {"agree": 3, "disagree": 0}, "on_each_pair's_order": {"agree": 2, "disagree": 1}}, "r²SCAN+rVV10 against r²SCAN": {"on_each_member's_sign": {"agree": 3, "disagree": 0}, "on_each_pair's_order": {"agree": 3, "disagree": 0}, "mean_difference": 0.37, "mean_absolute_difference_as_percent_of_the_mean_size": 4.7, "mean_absolute_difference_in_changes_between_members_as_percent_of_their_mean_size": 10.3}, "PBEsol against r²SCAN": {"on_each_member's_sign": {"agree": 3, "disagree": 0}, "on_each_pair's_order": {"agree": 2, "disagree": 1}, "mean_difference": 1.39, "mean_absolute_difference_as_percent_of_the_mean_size": 17.6, "mean_absolute_difference_in_changes_between_members_as_percent_of_their_mean_size": 45.7}, "RPBE against r²SCAN": {"on_each_member's_sign": {"agree": 3, "disagree": 0}, "on_each_pair's_order": {"agree": 2, "disagree": 1}, "mean_difference": -0.573, "mean_absolute_difference_as_percent_of_the_mean_size": 7.3, "mean_absolute_difference_in_changes_between_members_as_percent_of_their_mean_size": 20.6}}}]}